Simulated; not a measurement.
{"formula": "Cs2Sn2Sb2Te", "space_group": "C2/m", "property": "electric field gradients and quadrupole couplings", "method": {"name": "r²SCAN+rVV10", "program": "dft", "known_error": "In our tests on 74 crystals, 83 quadrupole couplings of various elements lay typically 10% from the measured ones, and within 25% four times in five, though small ones can be far off."}, "notes": ["The gradients are for atoms at rest. Vzz is the tensor's principal value of largest size. A coupling is the size of eQVzz/h, for the isotope's tabulated quadrupole moment Q (Stone, IAEA, INDC(NDS)-0833, 2021).", "Spin–orbit coupling is left out, which can move the gradients at and beside Sn, Sb and Te. In our tests it moved some heavy elements' by next to nothing, and Bi's in Bi₂Se₃ by over half."], "caution": "Some of these results are doubtful; see the notes after them.", "values": {"sites": {"Cs": {"Vzz_1e21_V_per_m2": 7.12, "asymmetry": 0.45, "isotope": "133Cs", "quadrupole_coupling_size_MHz": 0.591, "highest_NQR_line_MHz": 0.124}, "Sn": {"Vzz_1e21_V_per_m2": -1.85, "asymmetry": 0.12}, "Sb": {"Vzz_1e21_V_per_m2": 12.2, "asymmetry": 0.57, "Vzz_axis": "along b", "isotope": "121Sb", "quadrupole_coupling_size_MHz": 161, "highest_NQR_line_MHz": 45.7}, "Te": {"Vzz_1e21_V_per_m2": 67.6, "asymmetry": 0.14}}}, "structure": {"cell": {"a": 15.92, "b": 4.792, "c": 9.777, "beta": 124.87}, "sites": [["Cs", "4i", 0.4432, 0, 0.2297], ["Sn", "4i", 0.1986, 0, 0.326], ["Sb", "4i", 0.1753, 0, 0.6017], ["Te", "2a", 0, 0, 0]], "relaxed_in": "r²SCAN+rVV10", "starting_structure": "a calculated one from the Alexandria database"}, "ground_state": {"method": "r²SCAN+rVV10", "program": "dft", "energy_above_hull_meV_per_atom": 103, "magnetic_order": "none"}, "notes_on_the_results": {"notes": ["By Löwdin's projections, Sb's p orbital along the axis of Vzz holds 1.07 electrons, and the two across it 1.23 each on average. These counts move charge from anions to cations, so they compare only between sites with like neighbours, and to about 0.03 electron. In our tests an imbalance of under 0.2 electron followed the gradient poorly.", "At Cs, Sn and Te, a coarser mesh of k-points may change the gradient by up to a quarter, or by 0.04 × 10²¹ V/m² where it is small."]}, "run_times": {"this_property": ["r²SCAN+rVV10 single point with electric field gradients, 2 runs (7 atoms): 30 s (675 k-points) and 34 s (1,512 k-points) on 16 vCPUs (Intel Xeon).", "r²SCAN+rVV10 single point (7 atoms, 288 k-points): 34 s on 16 vCPUs (Intel Xeon).", "Together these used 26 vCPU-minutes."]}}